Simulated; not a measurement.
{"fragment": "AlHF2", "formula": "AlHF2", "face": "NiAl(100)", "about": "Part of a network of reactions for the thermal atomic layer deposition of NiAl on itself. The slab was cut from the crystal at rev-vdW-DF2's lattice (a = 2.881 Å), and is 8.6 Å thick, with its lowest 57% of atoms held and Al outermost. In rev-vdW-DF2 its surface energy is 26% above that of the lowest face that was tried, (110), at chemical potentials midway between those of the film's equilibria with its two neighbouring solids. In rev-vdW-DF2's tests of this slab with Cl, CO and an adatom, a finer k-mesh than the energies' moved an energy of adsorption by up to 0.02 eV (1.4%), a wider cell (where the site was the same) by 0.007 eV (0.4%), and more held layers by 0.03 eV (1.9%), where the percentages are of those energies' mean size.", "method": "Plane-wave PAW DFT. rev-vdW-DF2 made the structures and vibrations, from starts that learned potentials proposed, and r²SCAN+rVV10, optB88-vdW and RPBE are single points on those structures. optB88-vdW is close kin to rev-vdW-DF2, so their agreement shows little, and RPBE has no dispersion, so it binds large fragments too weakly. A star marks what is adsorbed. Each fragment is alone in its cell on a clean face, where a film that grows is crowded and rough. Energies are electronic, with no zero-point energy unless they say so. The slab is Al48Ni36, with its lowest 48 atoms held, in a cell of 1.00 nm² by 25 Å, with a dipole correction. Its k-mesh is 2×2 shifted for structures and 3×3 shifted for energies, which are extrapolated from a Gaussian smearing of 0.2 eV. Each energy had a search for lower electronic states. rev-vdW-DF2's also tested for a magnet, and the other methods have spin only where it found one. Free molecules and solids were relaxed in rev-vdW-DF2 too, in cells and meshes of their own, and each method has one cutoff for them and the slab. Atoms count as bonded within 1.22 times the sum of their covalent radii plus 0.1 Å, and hollows of different stacking aren't told apart. Wavenumbers are with the slab held still, so by the reduced mass the stretch of a bond to one of its atoms is too low, by up to about half where that atom is much the lighter.", "search": "The learned potential PET-MAD relaxed 112 starts, which were made by docking it at random sites. It then tried 64 changes to the lowest. Another learned potential relaxed 144 more starts. DFT relaxed 5 of the proposed structures.", "known_errors": ["Against 9 binding energies of H, O and small molecules on Ru, Rh and Ir, derived from measurements, the mean absolute error was 0.33 eV (29% of the mean size) in rev-vdW-DF2, 0.49 (43%) in r²SCAN+rVV10, 0.33 (29%) in optB88-vdW and 0.29 (25%) in RPBE. In rev-vdW-DF2, all of them were too strong. RPBE's error is mostly that of NH₃ and two alkanes, which it binds too weakly or not at all. In rev-vdW-DF2, 7 differences between them of over 0.2 eV (0.61 on average) were 25% off, and 100% had the right sign. So rev-vdW-DF2 missed our pass mark (0.2 eV and 25%, with differences under 50% off and 85% right in sign). Trends between faces are barely tested. No measured case had a halogen, a precursor or a large ligand, or was on Mo or a compound.", "In all 26 whole reactions that were checked against tabulated enthalpies (of metal halides, carbonyls and RuO₄), all four methods put the way from the gaseous precursor to the film too far uphill, by a mean 1.6 to 1.9 eV a molecule (47% to 57% of the mean size). Their spread doesn't show this error, and how it's shared among the steps is unknown.", "A random 75 early fragments were searched again, about three times as hard and from another seed. In rev-vdW-DF2 that found a state over 0.1 eV lower (3% of a mean formation energy) in 6 of them, by at most 0.8 eV. The larger ones among them had had about 50 to 65 starts on PET-MAD, where later ones have 112."], "first_starts_that_became_something_else_on_PET-MAD": {"AlF2* + H*": 4, "AlHF* + F*": 1}, "adsorption_energy_eV": {"reaction": "AlHF2(g) → AlHF2*", "rev-vdW-DF2": -2.51, "r²SCAN+rVV10": -2.89, "optB88-vdW": -2.57, "RPBE": -1.89, "range": "1.00 eV, 41% of their mean size (0.38 eV without RPBE)", "signs": "agree"}, "formation_energy_eV": {"reaction": "Al(solid) + 2 HF(g) → AlHF2* + 0.5 H2(g)", "rev-vdW-DF2": -4.71, "r²SCAN+rVV10": -5.06, "optB88-vdW": -5.06, "RPBE": -3.97, "range": "1.09 eV, 23% of their mean size (0.35 eV without RPBE)", "signs": "agree"}, "desorption": {"about": "Whole, by detailed balance with an ideal gas, assuming that every collision sticks with no barrier, on 15 sites a nm². It may react sooner. The adsorbate's atoms vibrate harmonically on a rigid slab, with imaginary modes and those under 50 cm⁻¹ raised to that, which understates the entropy of what is loosely bound.", "°C": [200, 300, 400], "rev-vdW-DF2_zero_point_change_on_adsorbing_eV": 0.02, "free_energy_of_adsorption_at_10_Pa_eV": {"rev-vdW-DF2": [-1.2, -0.94, -0.68], "r²SCAN+rVV10": [-1.58, -1.32, -1.06], "optB88-vdW": [-1.26, -1.0, -0.74], "RPBE": [-0.58, -0.32, -0.06]}, "log10_rate_constant_per_s": {"rev-vdW-DF2": [-8.8, -4.3, -1.1], "r²SCAN+rVV10": [-12.9, -7.6, -4.0], "optB88-vdW": [-9.4, -4.8, -1.6], "RPBE": [-2.2, 1.2, 3.5], "range": [10.7, 8.8, 7.5], "range_without_RPBE": [4.1, 3.3, 2.9]}}, "in_rev-vdW-DF2": {"bonded": "Al to 4 Al; F to 1 Al (×2)", "bonds_to_the_slab_Å": {"Al1–Al(s)": [2.81, 2.82, 3.09, 3.09], "F2–Al(s)": [1.83], "F3–Al(s)": [1.83]}, "own_bonds_Å": {"Al1–F2": 1.88, "Al1–F3": 1.88, "Al1–H4": 1.58}, "bader_charge_e": -1.09, "bader_charges_e": {"Al1": 1.53, "F2": -0.96, "F3": -0.96, "H4": -0.69}, "work_function_eV": {"clean": 4.22, "with_it": 4.56}, "largest_move_of_a_slab_atom_Å": 0.12, "wavenumbers_cm-1": "82 134 137 204 264 346 359 383 409 520 592 1891", "poses_and_their_eV_above_it_on_the_structures_mesh": [["Al to 4 Al; F to 1 Al (×2)", 0.0], ["Al to 4 Al; F to 1 Al; H to 1 Al", 0.02], ["Al to 3 Al; F to 1 Al (×2)", 0.03], ["Al to 4 Al and 1 Ni; F to 1 Al (×2); H to 1 Al", 0.11], ["Al to 3 Al; F to 1 Al; H to 1 Al", 0.15]], "structure_Å": "Al1 0.00 0.00 2.13; F2 -0.31 1.83 1.80; F3 1.81 0.42 1.80; H4 -0.13 -0.20 3.69; Al(s) 0.43 -1.83 0.03; Al(s) -0.30 2.22 0.01; Al(s) 2.17 0.58 0.01; Al(s) -1.86 -0.30 0.03"}, "run_times": ["a search for a fragment's poses with the learned potential PET-MAD (88 atoms): 372 s on 16 vCPUs (Intel Xeon).", "relaxations with a learned potential, and not DFT (88 atoms): 22 s on one shared H100.", "rev-vdW-DF2 relaxation of a slab, 6 runs (84 to 88 atoms): 43 to 137 s each on 16 vCPUs (Intel Xeon).", "rev-vdW-DF2 single point on a slab, with a search for lower electronic states, 4 runs (84 to 88 atoms): 25 to 516 s each on 16 vCPUs (AMD EPYC, Intel Xeon).", "r²SCAN+rVV10 single point on a slab, with a search for lower electronic states, 2 runs (84 to 88 atoms): 188 to 214 s each on 16 vCPUs (Intel Xeon).", "optB88-vdW single point on a slab, with a search for lower electronic states, 2 runs (84 to 88 atoms): 37 to 50 s each on 16 vCPUs (AMD EPYC, Intel Xeon).", "RPBE single point on a slab, with a search for lower electronic states, 2 runs (84 to 88 atoms): 58 to 100 s each on 16 vCPUs (Intel Xeon).", "rev-vdW-DF2 force constants of an adsorbate by finite differences in the DFT code (88 atoms): 258 s on 16 vCPUs (AMD EPYC)."]}